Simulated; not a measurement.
{"formula": "Pd7Sb3", "space_group": "C2/m", "property": "plasma frequency and Fermi velocity", "method": {"name": "r²SCAN", "program": "The DFT code and BoltzTraP2 26.3.1", "known_error": "In our tests on 28 metals, its plasma frequencies missed the measured ones by 13% in the median and were mostly too high, most of all in the magnets Fe and FeSn, at 1.7 and 2.6 times the measured."}, "notes": ["BoltzTraP2 interpolated the bands from 947 irreducible k-points. The sums over the Fermi surface are at 300 K, without spin–orbit coupling. The plasma frequency is Drude's, unscreened. All electrons are taken to have one mean free path λ, which isn't calculated. Correlations that make electrons heavier are left out."], "structure": {"cell": {"a": 14.469, "b": 4.281, "c": 5.795, "beta": 107.81}, "sites": [["Pd", "2a", 0, 0, 0], ["Pd", "4i", 0.2017, 0, 0.6419], ["Pd", "4i", 0.3699, 0, 0.1145], ["Pd", "4i", 0.4188, 0, 0.6497], ["Sb", "2c", 0, 0, 0.5], ["Sb", "4i", 0.1903, 0, 0.1758]], "relaxed_in": "r²SCAN", "starting_structure": "a calculated one from the Alexandria database"}, "values": {"plasma_frequency_eV": 4.23, "rms_fermi_velocity_1e5_m_per_s": 5.2, "resistivity_times_mean_free_path_1e-16_ohm_m2": 15.4, "lowest_plasma_frequency_eV": 3.63, "highest_plasma_frequency_eV": 4.54, "resistivity_times_mean_free_path_along_best_axis_1e-16_ohm_m2": 13.2, "resistivity_times_mean_free_path_along_worst_axis_1e-16_ohm_m2": 19.1}, "ground_state": {"method": "r²SCAN", "program": "dft", "energy_above_hull_meV_per_atom": 81, "magnetic_order": "none"}, "notes_on_the_results": {"notes": ["The plasma frequency is 4.54 eV at 12° from [10−1], 4.46 along b and 3.63 at 31° from the normal to the ab plane, with a root mean square of 4.23. On their own k-mesh, these sums have 0.43 states per eV and atom at the Fermi level.", "The resistivity times λ is 13.2 × 10⁻¹⁶ Ω m² at 10° from [10−1], 15.0 along b and 19.1 at 29° from the normal to the ab plane, with a harmonic mean of 15.4.", "The remaining notes are on the crystal's structure and ground state.", "Another structure of this formula, one built by analogy with a form of Pd₇P₃, in space group R-3, lies 7 meV per atom below the crystal."]}, "run_times": {"this_property": ["r²SCAN single point with band energies, 5 runs (10 atoms, 315 k-points): from 12 s (bands at 128 k-points) to 54 s (bands at 947 k-points) on 16 vCPUs (Intel Xeon), summing to 2.9 min.", "BoltzTraP2, band interpolation and Boltzmann transport, 3 runs (10 atoms, 5 bands): from 6 s (128 irreducible k-points) to 7 s (947 irreducible k-points) on 4 vCPUs (AMD EPYC), summing to 19 s.", "Together these used 47 vCPU-minutes."]}}